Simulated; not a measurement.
{"formula": "LaAu2Ge2", "space_group": "I4/mmm", "property": "relaxed structure and ground state", "method": {"name": "optB88-vdW", "program": "VASP 6.6.1", "in_general": "The crystal is relaxed with density functional theory in VASP, a plane-wave PAW code, using optB88-vdW, a nonlocal van der Waals functional, with spin. DFT starts from a learned potential's guess (PET-MAD or PET-OMat) where that lies near the starting structure, and from the starting structure too where the guess goes far. A few collinear magnetic orders are tried wherever a moment survives, and the relaxation keeps the starting symmetry unless such an order lowers it. All this is at 0 K, for perfectly ordered crystals, without zero-point energy, spin–orbit coupling or a Hubbard U. VASP gives the energies, forces and stresses, and our own optimiser moves the atoms and the cell, with the stress corrected for the finite cutoff."}, "structure": {"cell": {"a": 4.514, "c": 10.521}, "sites": [["La", "2a", 0, 0, 0], ["Au", "4d", 0, 0.5, 0.25], ["Ge", "4e", 0, 0, 0.3823]], "relaxed_in": "optB88-vdW", "starting_structure": "a calculated one from the Alexandria database", "before_relaxation": {"space_group": "I4/mmm", "cell": {"a": 4.516, "c": 10.514}, "sites": [["La", "2a", 0, 0, 0], ["Au", "4d", 0, 0.5, 0.25], ["Ge", "4e", 0, 0, 0.3815]]}}, "values": {"volume_Å3_per_atom": 21.44, "density_g_per_cm3": 10.5, "formation_energy_eV_per_atom": -0.605, "band_gap_eV": 0.0, "magnetic_order": "none"}, "notes_on_the_results": {"notes": ["Relaxed LaAu₂Ge₂: space group I4/mmm, 5 atoms in the primitive cell, 21.44 Å³ per atom, 10.50 g/cm³", "Neighbours: La has 8 Ge at 3.42 Å and 8 Au at 3.47 Å [2 more Ge at 4.02 Å]. Au has 4 Ge at 2.65 Å, 4 Au at 3.19 Å and 4 La at 3.47 Å. Ge has 1 Ge at 2.48 Å, 4 Au at 2.65 Å and 4 La at 3.42 Å [1 more La at 4.02 Å].", "Formation energy: −0.605 eV per atom, from double hcp La (space group P6_3/mmc), fcc Au (space group Fm-3m) and Ge (space group Fd-3m).", "Magnetism: no moments. No lower state came from starting with parallel spins.", "Band gap (optB88-vdW): none, so it is a metal. The density of states at the Fermi level, averaged over about 0.1 eV, is 0.33 per eV per atom."]}, "run_times": {"this_calculation": ["The learned potential PET-MAD, first guess at the structure, which DFT may not use (5 atoms): 12 s on 4 vCPUs (Intel Xeon).", "VASP, optB88-vdW single point, 4 runs (5 atoms): from 33 s (200 k-points, light settings) to 88 s (512 k-points) on 16 vCPUs (AMD EPYC), summing to 3.7 min.", "The learned potential PET-OMat, finite-difference Hessian to precondition DFT's relaxation (5 atoms): 11 s on 4 vCPUs (Intel Xeon).", "VASP, optB88-vdW relaxation (5 atoms, 200 k-points, 4 steps): 2.1 min on 16 vCPUs (AMD EPYC).", "VASP, optB88-vdW single point with band energies (5 atoms, 400 k-points, bands at 111 k-points): 1.7 min on 16 vCPUs (AMD EPYC).", "Together these used 2.0 vCPU-hours."]}}